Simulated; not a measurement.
{"formula": "Sc4MgCo3", "space_group": "P4/mmm", "property": "magnetocrystalline anisotropy and orbital moments", "method": {"name": "r²SCAN with spin–orbit coupling, in the projected form, by second variation, summed by tetrahedra", "program": "dft", "known_error": "On 20 ferromagnetic metals in our tests, given their measured structures and orders, it had the measured easy direction for 16 and the anisotropy constant within a factor of two for 10, but another order can reverse its sign. r²SCAN has no unique form for spins that can tilt. On 60 random magnets with small cells, in the DFT code but with smearing, older PAW data and coarser k-meshes, the spin–orbit part in its multicollinear form, which we trust less, differed from the projected form's by a median of 21%, and had the other sign for 6. In the projected form, second variation came within 10% of self-consistent runs for 56 of the 58 of those that had both."}, "notes": ["The anisotropy is for 0 K, and includes the dipolar energy. We haven't tested the orbital moments against measurements.", "An element's sites are numbered as they come in the structure.", "The remaining notes are on the crystal's structure and ground state.", "r²SCAN puts the magnetic metals Cr, Fe and Co too low in energy beside many of their compounds, so one that has been made can seem unstable, most of all where that element is among its competing phases.", "r²SCAN can give a metal moments that are too large, or that the real one lacks, and can choose the wrong order."], "structure": {"cell": {"a": 3.164, "c": 14.119}, "sites": [["Sc", "2g", 0, 0, 0.1702], ["Sc", "2g", 0, 0, 0.3894], ["Mg", "1c", 0.5, 0.5, 0], ["Co", "1d", 0.5, 0.5, 0.5], ["Co", "2h", 0.5, 0.5, 0.2732]], "relaxed_in": "r²SCAN", "starting_structure": "a guess, made by putting other elements into another crystal's structure, and relaxing or resizing it with learned potentials"}, "values": {"anisotropy_constant_MJ_per_m3": -0.032, "anisotropy_energy_meV_per_magnetic_atom": -0.0094, "easy_plane_at_right_angles_to": "c", "direction_is_clear_of_the_k_point_error": true, "spin_magnetisation_T": 0.09, "orbital_moments_μB": {"spins along c": {"Sc1": -0.007, "Sc2": -0.01, "Co1": 0.042, "Co2": 0.043}, "spins along a": {"Sc1": -0.005, "Sc2": -0.009, "Co1": 0.043, "Co2": 0.045}}}, "ground_state": {"method": "r²SCAN", "program": "dft", "energy_above_hull_meV_per_atom": 1, "magnetic_order": "ferromagnetic"}, "notes_on_the_results": {"notes": ["Spin–orbit coupling is added to the collinear state by second variation. In r²SCAN the spin moments within atomic spheres are Sc1 −0.23, Sc2 −0.38, Mg 0.03, Co1 1.24, Co2 1.29 μB. The magnetic atoms are taken to be those of Co1 and Co2.", "The spins lie in the plane at right angles to c. Along c they cost 0.0094 meV per magnetic atom more, so K = −0.0319 MJ/m³, to within about 0.0046 from the k-points and how they are summed.", "In meV per magnetic atom, the energy along a less that along c is made of −0.0076 from spin–orbit coupling in second variation with smearing, −0.0003 from removing the smearing and −0.0015 from the dipolar fields between the atoms (without a sample's shape). Half the change in each element's spin–orbit energy is Sc +0.0007, Mg −0.0003, Co −0.0080. That splits what two elements cause together equally between them, and would add up to the first part if second order were exact.", "Orbital moments are means over a site's atoms, projected on orthogonalised (Löwdin) atomic orbitals, in second variation, and positive where parallel to the atom's spin.", "The anisotropy field 2|K|/M would be 0.86 T, but no field, magnetic hardness or energy product is given as a value where μ₀M is under 0.2 T.", "The dipolar part is summed over the spin density of the run without spin–orbit coupling. It leaves out each atom's field on itself, taking an atom to be all the points that lie nearest to it. With touching spheres as the atoms, it would be −0.0017 meV per magnetic atom, in place of −0.0015.", "In its projected form, r²SCAN sees the spin density only along the direction that is being tested, so a tilt of the spins away from that direction has no exchange field.", "The finest k-mesh has 2,304 points. The directions' energies are summed on it by tetrahedra, which have no smearing but converge more slowly with the k-mesh. The density, the spin and orbital moments and the elements' shares have a Gaussian smearing of 0.1 eV. The PAW data and the cutoff, of 561 eV, are the defaults of the DFT code."]}, "run_times": {"this_property": ["r²SCAN single point (8 atoms, 288 k-points, spin-polarised): 18 s on 4 vCPUs (Intel Xeon).", "NumPy and SciPy, dipolar sum over the spin density: 4 s on 4 vCPUs (Intel Xeon).", "r²SCAN single point with force-theorem magnetic anisotropy, continued from the converged state (8 atoms, 288 k-points, 2,304-point k-mesh for the non-self-consistent bands, spin-polarised): 2.1 min on 4 vCPUs (Intel Xeon).", "Together these used 10 vCPU-minutes."]}}